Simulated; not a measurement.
{"formula": "Ni2NbGa", "space_group": "Fm-3m", "property": "a structure, formation energy and energy above competing phases from up to four learned potentials", "method": {"name": "a look by learned potentials, starting from the crystal as relaxed in r²SCAN", "program": "UPET 0.3.1; MACE 0.3.16; ASE 3.30", "run_in": "the learned potential PET-OMATPES", "as_run": ["Learned potentials relaxed the crystal again, with its symmetry kept, so the structure and all values here come from their relaxations and not from DFT's. They give no moments and no gap. This is PET-OMATPES's structure."], "in_general": "Up to four learned potentials, and not DFT, relax the crystal, its elements and its likeliest competing phases: PET-MAD 1.6 and PET-OMATPES, which learned r²SCAN, and PET-OMat and MACE-MPA-0, which learned PBE. The first that suits it gives the values. None has dispersion or tells magnetic orders apart. For nine in ten dense, nonmagnetic crystals, volume was within 1% of r²SCAN's, and energy above competing phases within 25 meV per atom. ASE relaxes each structure, and our own scripts compare their energies. A gas is taken as a solid, with a fixed correction to r²SCAN's gas in the potentials that learned that functional."}, "notes": ["potential | learned from | space group | volume (Å³ per atom) | formation energy (eV per atom) | height above the lowest mixture (meV per atom) | height above the formula's lowest other listed structure (meV per atom)", "Fixed settings of the potentials' relaxations of a crystal and its competing phases, unless a run says otherwise: BFGS moves the atoms and the cell together, in steps of up to 0.15 Å, until the forces are under 0.003 eV/Å or ten energies in a row lie within 0.04 meV per atom. It stops after 300 steps, or fewer in a cell of over 20 atoms, and has then settled only if its energy moved by under 2 meV per atom in the last fifth of those steps."], "caution": "Some of these results are doubtful; see the notes after them.", "structure": {"cell": {"a": 5.934}, "sites": [["Ni", "8c", 0.25, 0.25, 0.25], ["Nb", "4a", 0, 0, 0], ["Ga", "4b", 0.5, 0.5, 0.5]], "relaxed_in": "r²SCAN", "starting_structure": "a calculated one from the Materials Project"}, "values": {"volume_in_a_learned_potential_at_its_own_relaxed_structure_in_Å³_per_atom": 13.16, "formation_energy_in_a_learned_potential_at_its_own_relaxed_structures_in_eV_per_atom": -0.333, "energy_above_competing_phases_in_a_learned_potential_at_its_own_relaxed_structures_in_meV_per_atom": 51}, "notes_on_the_results": {"notes": ["Learned potentials relaxed the crystal again, with its symmetry kept, so the structure and all values here come from their relaxations and not from DFT's. They give no moments and no gap. This is PET-OMATPES's structure.", "Relaxed Ni₂NbGa: space group Fm-3m, 4 atoms in the primitive cell, 13.16 Å³ per atom, 8.83 g/cm³", "{\"group\": \"Fm-3m\", \"cell\": {\"a\": 5.95}, \"sites\": [[\"Ni\", \"8c\", 0.25, 0.25, 0.25], [\"Nb\", \"4a\", 0, 0, 0], [\"Ga\", \"4b\", 0.5, 0.5, 0.5]]}", "Neighbours: Ni has 4 Ga at 2.58 Å, 4 Nb at 2.58 Å and 6 Ni at 2.97 Å. Nb has 8 Ni at 2.58 Å and 6 Ga at 2.97 Å. Ga has 8 Ni at 2.58 Å and 6 Nb at 2.97 Å.", "PET-OMATPES | r²SCAN | Fm-3m | 13.16 | −0.333 | 42 | 51", "PET-OMat | PBE | Fm-3m | 13.45 | −0.335 | 18 | 51", "MACE-MPA-0 | PBE | Fm-3m | 13.48 | −0.328 | 43 | 111", "Each potential's energies are on its own scale. It relaxed the elements too, and the listed phases that were likeliest to compete: 16 compounds of other formulas and one other structure of this formula. In PET-OMATPES the energy above these competing phases is 51 meV per atom, which is the height above the lowest other listed structure.", "PET-MAD is left out, since it learned from calculations without spin. Given the above, the following numbers count as no result, and can be far off. PET-MAD gave a volume of 13.05 Å³ per atom, a formation energy of −0.417 eV per atom, a height of 24 meV per atom above the lowest mixture and a height of 65 meV per atom above the formula's lowest other listed structure.", "In PET-OMATPES and MACE-MPA-0, the lowest mixture is 60% NbNiGa (from our own calculations, space group Cmcm) and 40% NbNi₆Ga (structure by analogy, space group P4/mmm), by atoms. In PET-OMat, it is 52% NbNiGa (from our own calculations, space group Cmcm), 31% NbNi₃ (from the Materials Project, space group Pmmn) and 17% Ni₆Ga₅ (structure by analogy, space group C2/m), by atoms. In PET-MAD, it is 55% NbNiGa (from our own calculations, space group Cmcm), 27% NbNi₃ (from the Materials Project, space group Pmmn) and 18% Ni₅Ga₃ (from the Materials Project, space group Cmmm), by atoms. In each potential, the formula's lowest other listed structure is Ni₂NbGa (from Alexandria, space group P6_3/mmc).", "The two that learned PBE differ by over 40 meV per atom in a height, although their atoms are arranged alike, so at least one of them is far off here.", "Relaxing the crystal took 3 steps in PET-OMATPES (from PET-OMat's result), 3 steps in PET-OMat and 3 steps in MACE-MPA-0."]}, "run_times": {"this_calculation": ["The learned potentials MACE-MPA-0, PET-MAD, PET-OMat and PET-OMATPES, relaxation in each, 23 runs: from 19 s (4 atoms) to 57 s (24 atoms) on 4 vCPUs, summing to 13 min."]}}